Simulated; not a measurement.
{"formula": "BaAg2SiTe2S2", "space_group": "C2", "property": "refractive index and optical absorption", "method": {"name": "r²SCAN+rVV10 by independent particles, moved to HSE06's gap, without excitons, local fields, phonons or spin–orbit coupling", "program": "dft", "known_error": "In our tests on 54 crystals with direct gaps over 1.2 eV, it missed the refractive index measured below the gap by 3% on average, while Abbe numbers were about a quarter too high, and absorption near the edge was often only half the measured."}, "notes": ["If p, d or f levels of Te form a band edge, spin–orbit coupling mixes them, which can brighten a weak or forbidden transition, though not one that parity forbids, and can shrink the spread between polarisations.", "The onsets share the error of HSE06's gap. In our tests on 80 compounds of Cu or Ag, HSE06 missed the measured gap by 0.35 eV on average, and was usually too narrow.", "Coordinates of k are in the reciprocal axes of the conventional cell.", "The remaining notes are on the crystal's structure and ground state.", "r²SCAN+rVV10 puts Cu's and Ag's filled d levels too high, so such a compound's gap is typically 0.6 to 1.1 eV too narrow, and can close."], "caution": "Some of these results are doubtful; see the notes after them.", "structure": {"cell": {"a": 10.878, "b": 7.215, "c": 7.08, "beta": 128.52}, "sites": [["Ag", "4c", 0.1823, 0, 0.2177], ["Ba", "2a", 0, 0.4875, 0], ["Si", "2b", 0, 0.0549, 0.5], ["Te", "4c", 0.1485, 0.8276, 0.8441], ["S", "4c", 0.1533, 0.2128, 0.4716]], "relaxed_in": "r²SCAN+rVV10", "starting_structure": "a calculated one from the Open Quantum Materials Database"}, "values": {"refractive_index_at_long_wavelengths": 2.64, "electronic_permittivity": 6.94, "refractive_index_at_589_nm": 2.9, "refractive_index_at_589_nm_by_polarisation": {"perpendicular to the bc plane": 2.77, "along b": 2.95, "along c": 2.99}, "birefringence_at_long_wavelengths": 0.157, "birefringence_at_589_nm": 0.219, "abbe_number": null, "onset_of_direct_absorption_at_1_per_μm_eV": 2.42, "onset_above_band_gap_eV": 1.24, "onset_of_direct_absorption_at_10_per_μm_eV": 2.99, "direct_absorption_at_589_nm_per_μm": 0.45, "efficiency_of_an_ideal_solar_cell_0.5_μm_thick_by_direct_absorption_percent": 10.6}, "ground_state": {"method": "r²SCAN+rVV10", "program": "dft", "energy_above_hull_meV_per_atom": 88, "magnetic_order": "none"}, "notes_on_the_results": {"notes": ["Every transition is moved up by 0.46 eV, which makes the least direct gap 1.18 eV, as in HSE06. That is also its band gap.", "The transition across r²SCAN+rVV10's least direct gap, at the zone-boundary point k = (1, 0, 0), is weak: its Kane energy 2|p|²/m is 0.06 eV, as a mean over polarisations. The first transition at that point whose mean Kane energy is 1 eV or more lies 1.53 eV higher.", "Direct absorption that is under 1 per μm, but can still matter in a thick piece, begins at the least direct gap of 1.18 eV.", "Some polarisation reaches 1 per μm at 2.20 eV, and at 2.55 eV all of them do, a spread of 0.35 eV. The first polarisation lies at 15° from c and the last along b, 90° apart.", "Up to 8 eV, the mean ε₂, smoothed by 0.1 eV, has peaks of 10 at 4.5 eV and 9.2 at 5.5 eV.", "Light of 589 nm lies above the direct gap, so the index there is the real part of a complex one, which we haven't tested and which can change fast with the wavelength. The mean index rises by 0.2848 from 656 to 486 nm, for an Abbe number of 6.7, which doesn't count, since the crystal absorbs at or near those wavelengths.", "Sunlight (AM1.5G) offers 41.1 mA/cm² above the band gap of 1.18 eV, of which a film 500 nm thick on a mirror, with no reflection at its front, absorbs 13.5. With only the radiative loss of a perfect absorber with that gap, a film's efficiency would be 10.6%.", "The remaining notes are on the crystal's structure and ground state.", "Started from a learned potential's guess instead, DFT relaxes the crystal into another form, with space group C2 and 27.21 Å³ per atom, which is 4 meV per atom lower."]}, "run_times": {"this_property": ["HSE06 single point with band energies (8 atoms, 4×4×4 k-mesh, bands at 1 k-point): 33 s on 16 vCPUs (Intel Xeon).", "HSE06 single point (8 atoms, 4×4×4 k-mesh): 30 s on 16 vCPUs (Intel Xeon).", "r²SCAN+rVV10 single point with independent-particle optics (8 atoms, 144 k-points, 72-point k-mesh for the optics, 93 bands, k·p interpolation between the k-points): 2.0 min on 4 vCPUs (Intel Xeon).", "r²SCAN+rVV10 single point with independent-particle optics (8 atoms, 144 k-points, 1 k-point for the optics, 18 empty bands): 98 s on 4 vCPUs (Intel Xeon).", "Together these used 31 vCPU-minutes."]}}